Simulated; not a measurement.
{"formula": "Hf2Zr3Rh", "space_group": "Cmmm", "property": "relaxed structure and formation energy", "method": {"name": "r²SCAN", "program": "dft", "known_error": "On alloys and other crystals with few anions or none in our tests, it missed measured formation enthalpies by 0.05 eV per atom and volumes by 1.5% on average. Its competing phases and elements may have used any of our builds. Put on one zero, their energies agreed within 0.13 meV per atom in nine of ten, but about one magnetic run in fifty ended in another state."}, "notes": ["A learned potential took the relaxation's first steps, and DFT finished it. No distortion of lower symmetry was looked for, except any that an order of spins or orbitals brings, so the crystal may be unstable against one.", "The values with spin–orbit coupling rest on a further run, with no atom moved. All the others leave it out.", "The hull is built from a list of measured and predicted phases of these elements, in the same method. Most of those were relaxed by a learned potential and then loosely by DFT, which in a few left the potential's cell as it was.", "In our tests the cohesive energies of 22 transition metals missed by 0.4 eV per atom on average, and a compound carries its elements' errors in proportion.", "The states at the Fermi level are averaged over about 0.1 eV.", "A label such as Zr1 counts that element's sites, in the structure's order.", "The formation energy is relative to hcp Hf, ω-Zr (lower in r²SCAN than its usual form) and fcc Rh.", "Our list of phases has no other structure of this formula, so none was compared."], "values": {"formation_energy_eV_per_atom": -0.263, "energy_above_hull_meV_per_atom": 68, "cohesive_energy_eV_per_atom": 6.14, "band_gap_eV": 0.0, "states_at_fermi_level_per_eV_per_atom": 1.01, "unenhanced_sommerfeld_coefficient_mJ_per_K2_per_mol_of_atoms": 2.38, "density_g_per_cm3": 9.68, "volume_Å3_per_atom": 20.98, "magnetic_order": "none", "formation_energy_with_spin_orbit_eV_per_atom": -0.267, "band_gap_with_spin_orbit_eV": 0.0, "states_at_fermi_level_with_spin_orbit_per_eV_per_atom": 1.02, "dimensions_of_bonding": 3, "is_polar": false, "nearest_neighbours_Å": {"Hf–Rh": 2.71, "Zr–Rh": 3.0, "Hf–Zr": 3.06}, "neighbours": {"Hf": "2 Rh at 2.71 Å (76° apart), 8 Zr (4 at 3.06, 2 at 3.18 and 2 at 3.27 Å) and 2 Hf at 3.35 Å [anticuboctahedron]", "Zr1": "4 Rh at 3.00 Å, 6 Zr (4 at 3.19 and 2 at 3.35 Å) and 4 Hf at 3.27 Å", "Zr2": "6 Hf (4 at 3.06 and 2 at 3.18 Å) and 6 Zr (2 at 3.19, 2 at 3.27 and 2 at 3.35 Å)", "Rh": "4 Hf at 2.71 Å and 4 Zr at 3.00 Å"}, "shortest_distances_of_other_pairs_Å": {"Rh–Rh": 3.35}, "lowest_mixture_of_other_formulas": [{"formula": "HfZr2", "space_group": "P6/mmm", "share_of_atoms": 0.667, "formation_energy_eV_per_atom": -0.03, "structure_is_from": "OQMD"}, {"formula": "HfZrRh2", "space_group": "Cmcm", "share_of_atoms": 0.222, "formation_energy_eV_per_atom": -0.929, "structure_is_from": "OQMD"}, {"formula": "HfRh", "space_group": "Cmcm", "share_of_atoms": 0.111, "formation_energy_eV_per_atom": -0.946, "structure_is_by_analogy": true}], "energy_above_that_mixture_meV_per_atom": 68}, "structure": {"cell": {"a": 4.974, "b": 15.094, "c": 3.354}, "sites": [["Hf", "4i", 0, 0.3589, 0], ["Zr", "2a", 0, 0, 0], ["Zr", "4j", 0, 0.1797, 0.5], ["Rh", "2c", 0.5, 0, 0.5]], "relaxed_in": "r²SCAN", "before_relaxation": {"source": "a calculated one from the Alexandria database", "space_group": "Cmmm", "cell": {"a": 5.024, "b": 15.076, "c": 3.338}, "sites": [["Hf", "4i", 0, 0.3571, 0], ["Zr", "2a", 0, 0, 0], ["Zr", "4j", 0, 0.1786, 0.5], ["Rh", "2c", 0.5, 0, 0.5]]}}, "notes_on_the_results": {"notes": ["No lower state came from starting with parallel or opposed spins."]}, "run_times": {"relaxation_and_ground_state": ["The learned potential PET-MAD, first guess at the structure, which DFT may not use (6 atoms): 9 s on 4 vCPUs (AMD EPYC).", "r²SCAN single point, 20 runs: from 8 s (6 atoms, 288 k-points, light settings) to 26 s (12 atoms, 140 k-points, spin-polarised, light settings) on 4 vCPUs (AMD EPYC), summing to 4.8 min.", "r²SCAN single point, 2 runs (12 atoms, 144 k-points, spin-polarised, light settings): 10 to 21 s each on 16 vCPUs.", "r²SCAN relaxation (6 atoms, 288 k-points, 6 steps): 18 s on 4 vCPUs (AMD EPYC).", "r²SCAN single point with band energies (6 atoms, 360 k-points, bands at 310 k-points): 9 s on 16 vCPUs (AMD EPYC).", "r²SCAN single point with density of states (6 atoms, 144 k-points, 1,152-point k-mesh for the density of states): 17 s on 4 vCPUs (AMD EPYC).", "r²SCAN+SOC single point with density of states (6 atoms, 144 k-points, 1,152-point k-mesh for the density of states): 23 s on 16 vCPUs (AMD EPYC).", "Together these used 39 vCPU-minutes."]}}